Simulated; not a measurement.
{"formula": "Ca2Pt3AuZn4", "space_group": "P-4m2", "property": "orbital make-up of the electronic states", "method": {"name": "r²SCAN, with Löwdin's projections of the states", "program": "our DFT code", "known_error": "In our tests on 61 crystals, our DFT code and VASP agreed within 0.05 eV on a centre and 1 point on a share nine times in ten, but another choice of orbitals often changes a share by 10 to 60% of itself, and typically moves a centre by 0.1 eV, or by 0.3 for an early metal's d and 0.7 for a metal's p."}, "notes": ["Our DFT code projects the states on free atoms' orbitals, made orthogonal by Löwdin's method, and our own script averages over energy, so counts and shares are approximate.", "A shell's centre is the mean energy of the middle 80% of its filled states, over all its element's atoms, and its marks are the means around their 10% and 90% points. Its count includes its share of the bonds, so a formally empty shell has one too.", "In our tests against measurement (in arXiv:1505.05245 and arXiv:2007.11150), r²SCAN put the d states of Zn and Cd 1.6 to 3.2 eV too high.", "Energies are from the Fermi level, and states are counted down to −12 eV, or −17 for Zn 3d. A shell may have gaps between its marks, so its centre is a mean and needn't be a level. Weight in a distant band can pull a mark far out, and the centre too.", "Densities of states are of both spins, and are converged to about 5%, except beside narrow peaks and in dips. Those at the Fermi level are averaged over about 0.1 eV, so beside a steep edge they take in its tail.", "The empty d shell of Ca is projected on for the shares, and not for the counts.", "The d shell of Ca is wide enough to take in part of the neighbours' states, so its weight at the Fermi level can be too high.", "These states are calculated without spin–orbit coupling, which would split Au 5d and Pt 5d."], "caution": "Some of these results are doubtful; see the notes after them.", "structure": {"cell": {"a": 4.087, "c": 11.11}, "sites": [["Ca", "2g", 0, 0.5, 0.2563], ["Pt", "1a", 0, 0, 0], ["Pt", "2g", 0, 0.5, 0.6383], ["Au", "1b", 0.5, 0.5, 0], ["Zn", "1c", 0.5, 0.5, 0.5], ["Zn", "1d", 0, 0, 0.5], ["Zn", "2g", 0, 0.5, 0.8599]], "relaxed_in": "r²SCAN", "starting_structure": "a calculated one from the Alexandria database"}, "values": {"filled_shells": {"Pt 5d": {"electrons_per_atom": 9.4, "centre_eV": -3.22, "lower_mark_eV": -5.3, "upper_mark_eV": -2.2}, "Au 5d": {"electrons_per_atom": 9.7, "centre_eV": -5.1, "lower_mark_eV": -6.9, "upper_mark_eV": -3.2}, "Zn 3d": {"electrons_per_atom": 10.0, "centre_eV": -7.42, "lower_mark_eV": -7.7, "upper_mark_eV": -6.6}}, "states_at_the_fermi_level_per_eV_per_atom": 0.33, "mean_states_per_eV_per_atom_in_ranges_from_the_fermi_level": {"−1.5 to 0 eV": 0.28, "−0.3 to 0 eV": 0.31, "0 to 0.3 eV": 0.37, "0 to 1.5 eV": 0.42}, "shares_at_the_fermi_level_percent": {"Ca 3d": 18, "Pt 5d": 15, "Au 5d": 2, "Zn 3d": 1, "the rest": 64}, "states_at_the_fermi_level_per_eV_per_atom_of_its_element": {"Ca 3d": 0.29, "Pt 5d": 0.16, "Au 5d": 0.059, "Zn 3d": 0.009}}, "ground_state": {"method": "r²SCAN", "program": "our DFT code", "energy_above_hull_meV_per_atom": 48, "magnetic_order": "none"}, "notes_on_the_results": {"notes": ["Within 1.5 eV of the Fermi level the density of states, per eV and atom and averaged over about 0.1 eV, is highest (0.47) at the upper end of that range. Within 1.5 eV of the Fermi level it is lowest (0.19) at −0.75 eV.", "The rest of the states lies in shells that aren't named, such as most elements' outer s, or in no orbital, as between the atoms. At the Fermi level it is so large that the named shells are a poor description. Most metals' empty p shells aren't projected on, so their neighbours' counts and shares take in part of that weight."]}, "run_times": {"this_property": ["Our DFT code, r²SCAN single point with density of states, 2 runs (10 atoms, 324 k-points, 1,536-point k-mesh for the density of states): 29 to 33 s each on 16 vCPUs (AMD EPYC).", "Of these, the runs added for the analysis of the shells (methods run: r²SCAN) used 7.7 vCPU-minutes.", "Of these, the runs added for the analysis of the Fermi level (methods run: r²SCAN) used 8.8 vCPU-minutes.", "A calculation may also rest on runs that weren't added for it."]}}